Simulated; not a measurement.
{"formula": "NiCo2Te6", "space_group": "P-31m", "property": "orbital make-up of the electronic states", "method": {"name": "r²SCAN+rVV10, with Löwdin's projections of the states", "program": "our DFT code", "known_error": "In our tests on 61 crystals, our DFT code and VASP agreed within 0.05 eV on a centre and 1 point on a share nine times in ten, but another choice of orbitals often changes a share by 10 to 60% of itself, and typically moves a centre by 0.1 eV, or by 0.3 for an early metal's d and 0.7 for a metal's p."}, "notes": ["Our DFT code projects the states on free atoms' orbitals, made orthogonal by Löwdin's method, and our own script averages over energy, so counts and shares are approximate.", "A shell's centre is the mean energy of the middle 80% of its filled states, over all its element's atoms, and its marks are the means around their 10% and 90% points. Its count includes its share of the bonds, so a formally empty shell has one too.", "Energies are from the Fermi level, and states are counted down to −12 eV, or −17 for Te 5s and Te 5p. A shell may have gaps between its marks, so its centre is a mean and needn't be a level. Weight in a distant band can pull a mark far out, and the centre too.", "Densities of states are of both spins, and are converged to about 5%, except beside narrow peaks and in dips. Those at the Fermi level are averaged over about 0.1 eV, so beside a steep edge they take in its tail.", "The rest of the states lies in shells that aren't named, such as most elements' outer s, or in no orbital, as between the atoms. Most metals' empty p shells aren't projected on, so their neighbours' counts and shares take in part of that weight.", "These states are calculated without spin–orbit coupling, which would split Te 5p."], "values": {"filled_shells": {"Ni 3d": {"electrons_per_atom": 8.8, "centre_eV": -2.51, "lower_mark_eV": -3.9, "upper_mark_eV": -1.5}, "Co 3d": {"electrons_per_atom": 8.0, "centre_eV": -1.71, "lower_mark_eV": -3.6, "upper_mark_eV": -0.7}, "Te 5s": {"electrons_per_atom": 1.9, "centre_eV": -11.63, "lower_mark_eV": -13.1, "upper_mark_eV": -7.6}, "Te 5p": {"electrons_per_atom": 4.2, "centre_eV": -3.45, "lower_mark_eV": -6.0, "upper_mark_eV": -0.9}}, "states_at_the_fermi_level_per_eV_per_atom": 0.39, "mean_states_per_eV_per_atom_in_ranges_from_the_fermi_level": {"−1.5 to 0 eV": 1.08, "−0.3 to 0 eV": 0.45, "0 to 0.3 eV": 0.36, "0 to 1.5 eV": 0.48}, "shares_at_the_fermi_level_percent": {"Te 5p": 66, "Co 3d": 22, "Ni 3d": 6, "Te 5s": 2, "the rest": 4}, "states_at_the_fermi_level_per_eV_per_atom_of_its_element": {"Ni 3d": 0.22, "Co 3d": 0.37, "Te 5s": 0.011, "Te 5p": 0.38}}, "structure": {"cell": {"a": 6.573, "c": 5.424}, "sites": [["Ni", "1a", 0, 0, 0], ["Co", "2c", "1/3", "2/3", 0], ["Te", "6k", 0.3374, 0, 0.239]], "relaxed_in": "r²SCAN+rVV10", "starting_structure": "a calculated one from the Alexandria database"}, "ground_state": {"method": "r²SCAN+rVV10", "program": "our DFT code", "energy_above_hull_meV_per_atom": 5, "magnetic_order": "none"}, "notes_on_the_results": {"notes": ["Within 1.5 eV of the Fermi level the density of states, per eV and atom and averaged over about 0.1 eV, is highest (1.85) at −1.35 eV. It stays above half of that from −2.78 to −0.68 eV, which reaches beyond those 1.5 eV. Within 1.5 eV of the Fermi level it is lowest (0.26) at +0.60 eV."]}, "run_times": {"this_property": ["Our DFT code, r²SCAN+rVV10 single point with density of states (9 atoms, 252 k-points, 12×12×12 k-mesh for the density of states): 23 s on 16 vCPUs (AMD EPYC)."]}}